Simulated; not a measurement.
{"material": "amorphous Al₀.₈Ta₀.₂O₁.₀₃N₀.₄₄ on 4H-SiC", "family": "amorphous insulators on GaN and silicon carbide", "design": {"channel": "4H-SiC", "host": "Al", "guest": "Ta", "share": 0.2, "nitrogen": 0.3}, "what": "one periodic stack of amorphous Al₀.₈Ta₀.₂O₁.₀₃N₀.₄₄ and 4H-SiC(0001), with two interfaces", "formula": "Al36Ta9C120H24N23O54Si120", "method": "Quenched from the melt with the learned potential PET-MAD, and partly relaxed in r²SCAN with the channel's inner planes held. The barriers use this stack's line-up, HSE06 edges for the channel, and dielectric-dependent PBE0 edges for the vibrating glass. The channel is two mirrored halves, whose backs are capped with hydrogen and face each other across a gap.", "check_against_measurements": {"summary": "Barriers for holes were compared with 18 photoemission values from three groups, mostly of simple oxides on GaN. A change of insulator within one group's values was 0.63 eV off, against 1.03 eV for predicting no change, but among the metal oxides alone it was hardly better than predicting no change. Barriers for electrons failed the same check (1.6 eV off, no better than no change), and oxynitrides, the interface's own dipole and the other properties are unchecked.", "properties": {"barrier for holes": {"bar": "missed, with an error in a change of 0.63 eV, where 0.5 was allowed and predicting no change gives 1.03", "least_change_taken_as_resolved": "0.65 eV"}}, "failed": {"barrier for electrons": "an error in a change of 1.63 eV, against a bar of 0.50 and 1.60 for predicting no change"}}, "known_limit": "Against 12 measured cases on GaN and SiC, ten of this method's conduction edges were within about 0.8 eV, as often high as low. MgO's was about 3 eV too low, and that of an oxide of Al and Ti 1.5 eV too high. So a change in the barrier for electrons between insulators was no better than predicting none.", "caveats": ["By our own rule, a cell is partly crystallised if its cations' strongest Bragg peak is over half a perfect crystal's. Glassy ones have 0.15 to 0.4 of it, and some lie between.", "The hybrid's gaps of these glasses can miss those of real films by about 2 eV either way. Silica's is 9.9 eV against a measured 8.9 (Afanas'ev and Stesmans, 2000), and MgO's barriers on GaN are 2.3 eV for holes and 0.1 for electrons, against a measured 1.2 and 2.8 (Supardan and colleagues, 2019)."], "against_photoemission": "This very pair wasn't compared. In the check's Al₂O₃ on 4H-SiC, the insulator's conduction edge over the channel's valence edge is 0.82 eV below one group's measured value, and the barrier for holes is 0.71 eV above one group's measured value. Nitrogen moves the valence edge, and this design may miss by another amount.", "quench_ps": 13.8, "partly_crystallised": false, "strongest_bragg_peak_of_the_cations": 0.239, "barriers_ev": {"electrons": 0.44, "holes": 1.529}, "r2scan_gap_at_one_k_point_ev": 2.349, "largest_force_left_ev_angstrom": 0.081, "structure_from_learned_potential": {"lattice_angstrom": [[9.228, 5.328, 0.0], [-9.228, 5.328, 0.0], [0.0, 0.0, 45.144]], "sites_fractional": [["Si", 0.0038, 0.5024, 0.6065], ["Si", 0.1656, 0.8303, 0.608], ["Si", 0.005, 0.9993, 0.607], ["Si", 0.1709, 0.3392, 0.607], ["Si", 0.3393, 0.672, 0.6057], ["Si", 0.3373, 0.1662, 0.6072], ["Si", 0.5005, 0.4974, 0.608], ["Si", 0.6734, 0.8358, 0.6063], ["Si", 0.5033, 0.0037, 0.6062], ["Si", 0.6677, 0.3351, 0.6081], ["Si", 0.8351, 0.6694, 0.6093], ["Si", 0.8376, 0.1689, 0.608], ["C", 0.1698, 0.6679, 0.5925], ["C", 0.3335, 0.9991, 0.5931], ["C", 0.1705, 0.1696, 0.5944], ["C", 0.3372, 0.5025, 0.5928], ["C", 0.5069, 0.8385, 0.5928], ["C", 0.5016, 0.3326, 0.5934], ["C", 0.6679, 0.6656, 0.5935], ["C", 0.8389, 0.0026, 0.5936], ["C", 0.6705, 0.1704, 0.5939], ["C", 0.8346, 0.5015, 0.5946], ["C", 0.0009, 0.8323, 0.5931], ["C", 0.0027, 0.3349, 0.5933], ["Si", 0.167, 0.667, 0.5511], ["Si", 0.3329, 0.9996, 0.5514], ["Si", 0.1673, 0.1672, 0.5516], ["Si", 0.334, 0.5004, 0.5512], ["Si", 0.5011, 0.8341, 0.551], ["Si", 0.5003, 0.3332, 0.5514], ["Si", 0.6669, 0.6662, 0.5517], ["Si", 0.8343, 0.0002, 0.5514], ["Si", 0.6673, 0.1677, 0.5516], ["Si", 0.8332, 0.5005, 0.5519], ["Si", 0.9997, 0.8326, 0.5516], ["Si", 0.0006, 0.3337, 0.5514], ["C", 0.1667, 0.5, 0.5374], ["C", 0.3333, 0.8333, 0.5374], ["C", 0.1667, 1.0, 0.5374], ["C", 0.3333, 0.3333, 0.5374], ["C", 0.5, 0.6667, 0.5374], ["C", 0.5, 0.1667, 0.5374], ["C", 0.6667, 0.5, 0.5374], ["C", 0.8333, 0.8333, 0.5374], ["C", 0.6667, 1.0, 0.5374], ["C", 0.8333, 0.3333, 0.5374], ["C", 0.0, 0.6667, 0.5374], ["C", 0.0, 0.1667, 0.5374], ["Si", 0.1667, 0.5, 0.4955], ["Si", 0.3333, 0.8333, 0.4955], ["Si", 0.1667, 1.0, 0.4955], ["Si", 0.3333, 0.3333, 0.4955], ["Si", 0.5, 0.6667, 0.4955], ["Si", 0.5, 0.1667, 0.4955], ["Si", 0.6667, 0.5, 0.4955], ["Si", 0.8333, 0.8333, 0.4955], ["Si", 0.6667, 1.0, 0.4955], ["Si", 0.8333, 0.3333, 0.4955], ["Si", 0.0, 0.6667, 0.4955], ["Si", 0.0, 0.1667, 0.4955], ["C", 0.1667, 0.6667, 0.4815], ["C", 0.3333, 0.0, 0.4815], ["C", 0.1667, 0.1667, 0.4815], ["C", 0.3333, 0.5, 0.4815], ["C", 0.5, 0.8333, 0.4815], ["C", 0.5, 0.3333, 0.4815], ["C", 0.6667, 0.6667, 0.4815], ["C", 0.8333, 0.0, 0.4815], ["C", 0.6667, 0.1667, 0.4815], ["C", 0.8333, 0.5, 0.4815], ["C", 0.0, 0.8333, 0.4815], ["C", 0.0, 0.3333, 0.4815], ["Si", 0.1667, 0.6667, 0.4397], ["Si", 0.3333, 0.0, 0.4397], ["Si", 0.1667, 0.1667, 0.4397], ["Si", 0.3333, 0.5, 0.4397], ["Si", 0.5, 0.8333, 0.4397], ["Si", 0.5, 0.3333, 0.4397], ["Si", 0.6667, 0.6667, 0.4397], ["Si", 0.8333, 0.0, 0.4397], ["Si", 0.6667, 0.1667, 0.4397], ["Si", 0.8333, 0.5, 0.4397], ["Si", 0.0, 0.8333, 0.4397], ["Si", 0.0, 0.3333, 0.4397], ["C", 1.0, 0.5, 0.4259], ["C", 0.1667, 0.8333, 0.4259], ["C", 0.0, 0.0, 0.4259], ["C", 0.1667, 0.3333, 0.4259], ["C", 0.3333, 0.6667, 0.4259], ["C", 0.3333, 0.1667, 0.4259], ["C", 0.5, 0.5, 0.4259], ["C", 0.6667, 0.8333, 0.4259], ["C", 0.5, 1.0, 0.4259], ["C", 0.6667, 0.3333, 0.4259], ["C", 0.8333, 0.6667, 0.4259], ["C", 0.8333, 0.1667, 0.4259], ["Si", 1.0, 0.5, 0.3839], ["Si", 0.1667, 0.8333, 0.3839], ["Si", 0.0, 0.0, 0.3839], ["Si", 0.1667, 0.3333, 0.3839], ["Si", 0.3333, 0.6667, 0.3839], ["Si", 0.3333, 0.1667, 0.3839], ["Si", 0.5, 0.5, 0.3839], ["Si", 0.6667, 0.8333, 0.3839], ["Si", 0.5, 1.0, 0.3839], ["Si", 0.6667, 0.3333, 0.3839], ["Si", 0.8333, 0.6667, 0.3839], ["Si", 0.8333, 0.1667, 0.3839], ["C", 0.1667, 0.6667, 0.37], ["C", 0.3333, 0.0, 0.37], ["C", 0.1667, 0.1667, 0.37], ["C", 0.3333, 0.5, 0.37], ["C", 0.5, 0.8333, 0.37], ["C", 0.5, 0.3333, 0.37], ["C", 0.6667, 0.6667, 0.37], ["C", 0.8333, 0.0, 0.37], ["C", 0.6667, 0.1667, 0.37], ["C", 0.8333, 0.5, 0.37], ["C", 0.0, 0.8333, 0.37], ["C", 0.0, 0.3333, 0.37], ["H", 0.1667, 0.6667, 0.3463], ["H", 0.3333, 0.0, 0.3463], ["H", 0.1667, 0.1667, 0.3463], ["H", 0.3333, 0.5, 0.3463], ["H", 0.5, 0.8333, 0.3463], ["H", 0.5, 0.3333, 0.3463], ["H", 0.6667, 0.6667, 0.3463], ["H", 0.8333, 0.0, 0.3463], ["H", 0.6667, 0.1667, 0.3463], ["H", 0.8333, 0.5, 0.3463], ["H", 0.0, 0.8333, 0.3463], ["H", 0.0, 0.3333, 0.3463], ["Si", 0.0001, 0.506, 0.9993], ["Si", 0.1637, 0.8378, 0.0009], ["Si", 0.9983, 0.0067, 0.9989], ["Si", 0.1645, 0.3354, 0.9995], ["Si", 0.3354, 0.6736, 0.9994], ["Si", 0.329, 0.1653, 0.9993], ["Si", 0.4915, 0.5013, 0.9997], ["Si", 0.664, 0.8383, 0.9993], ["Si", 0.5026, 0.0067, 0.0002], ["Si", 0.6623, 0.3391, 0.998], ["Si", 0.8278, 0.672, 0.999], ["Si", 0.8332, 0.172, 0.0024], ["C", 0.1661, 0.671, 0.0134], ["C", 0.3331, 0.0012, 0.0139], ["C", 0.1648, 0.1688, 0.014], ["C", 0.3299, 0.5038, 0.014], ["C", 0.5005, 0.8393, 0.014], ["C", 0.496, 0.3357, 0.0129], ["C", 0.6614, 0.6688, 0.0131], ["C", 0.8311, 0.003, 0.014], ["C", 0.6659, 0.1743, 0.0139], ["C", 0.8312, 0.5048, 0.0125], ["C", 0.9957, 0.8368, 0.0137], ["C", 0.9995, 0.3393, 0.014], ["Si", 0.1666, 0.6672, 0.0556], ["Si", 0.3332, 1.0, 0.0558], ["Si", 0.1663, 0.1669, 0.0555], ["Si", 0.3329, 0.5005, 0.0556], ["Si", 0.5002, 0.8342, 0.0557], ["Si", 0.4993, 0.3337, 0.0552], ["Si", 0.6658, 0.667, 0.0554], ["Si", 0.8332, 0.0002, 0.0558], ["Si", 0.6663, 0.1684, 0.0558], ["Si", 0.8328, 0.5008, 0.0551], ["Si", 0.999, 0.8339, 0.0556], ["Si", 0.0003, 0.3348, 0.0558], ["C", 0.1667, 0.5, 0.0696], ["C", 0.3333, 0.8333, 0.0696], ["C", 0.1667, 1.0, 0.0696], ["C", 0.3333, 0.3333, 0.0696], ["C", 0.5, 0.6667, 0.0696], ["C", 0.5, 0.1667, 0.0696], ["C", 0.6667, 0.5, 0.0696], ["C", 0.8333, 0.8333, 0.0696], ["C", 0.6667, 1.0, 0.0696], ["C", 0.8333, 0.3333, 0.0696], ["C", 0.0, 0.6667, 0.0696], ["C", 0.0, 0.1667, 0.0696], ["Si", 0.1667, 0.5, 0.1115], ["Si", 0.3333, 0.8333, 0.1115], ["Si", 0.1667, 1.0, 0.1115], ["Si", 0.3333, 0.3333, 0.1115], ["Si", 0.5, 0.6667, 0.1115], ["Si", 0.5, 0.1667, 0.1115], ["Si", 0.6667, 0.5, 0.1115], ["Si", 0.8333, 0.8333, 0.1115], ["Si", 0.6667, 1.0, 0.1115], ["Si", 0.8333, 0.3333, 0.1115], ["Si", 0.0, 0.6667, 0.1115], ["Si", 0.0, 0.1667, 0.1115], ["C", 0.1667, 0.6667, 0.1255], ["C", 0.3333, 0.0, 0.1255], ["C", 0.1667, 0.1667, 0.1255], ["C", 0.3333, 0.5, 0.1255], ["C", 0.5, 0.8333, 0.1255], ["C", 0.5, 0.3333, 0.1255], ["C", 0.6667, 0.6667, 0.1255], ["C", 0.8333, 0.0, 0.1255], ["C", 0.6667, 0.1667, 0.1255], ["C", 0.8333, 0.5, 0.1255], ["C", 0.0, 0.8333, 0.1255], ["C", 0.0, 0.3333, 0.1255], ["Si", 0.1667, 0.6667, 0.1673], ["Si", 0.3333, 0.0, 0.1673], ["Si", 0.1667, 0.1667, 0.1673], ["Si", 0.3333, 0.5, 0.1673], ["Si", 0.5, 0.8333, 0.1673], ["Si", 0.5, 0.3333, 0.1673], ["Si", 0.6667, 0.6667, 0.1673], ["Si", 0.8333, 0.0, 0.1673], ["Si", 0.6667, 0.1667, 0.1673], ["Si", 0.8333, 0.5, 0.1673], ["Si", 0.0, 0.8333, 0.1673], ["Si", 0.0, 0.3333, 0.1673], ["C", 1.0, 0.5, 0.1811], ["C", 0.1667, 0.8333, 0.1811], ["C", 0.0, 0.0, 0.1811], ["C", 0.1667, 0.3333, 0.1811], ["C", 0.3333, 0.6667, 0.1811], ["C", 0.3333, 0.1667, 0.1811], ["C", 0.5, 0.5, 0.1811], ["C", 0.6667, 0.8333, 0.1811], ["C", 0.5, 1.0, 0.1811], ["C", 0.6667, 0.3333, 0.1811], ["C", 0.8333, 0.6667, 0.1811], ["C", 0.8333, 0.1667, 0.1811], ["Si", 1.0, 0.5, 0.2231], ["Si", 0.1667, 0.8333, 0.2231], ["Si", 0.0, 0.0, 0.2231], ["Si", 0.1667, 0.3333, 0.2231], ["Si", 0.3333, 0.6667, 0.2231], ["Si", 0.3333, 0.1667, 0.2231], ["Si", 0.5, 0.5, 0.2231], ["Si", 0.6667, 0.8333, 0.2231], ["Si", 0.5, 1.0, 0.2231], ["Si", 0.6667, 0.3333, 0.2231], ["Si", 0.8333, 0.6667, 0.2231], ["Si", 0.8333, 0.1667, 0.2231], ["C", 0.1667, 0.6667, 0.2371], ["C", 0.3333, 0.0, 0.2371], ["C", 0.1667, 0.1667, 0.2371], ["C", 0.3333, 0.5, 0.2371], ["C", 0.5, 0.8333, 0.2371], ["C", 0.5, 0.3333, 0.2371], ["C", 0.6667, 0.6667, 0.2371], ["C", 0.8333, 0.0, 0.2371], ["C", 0.6667, 0.1667, 0.2371], ["C", 0.8333, 0.5, 0.2371], ["C", 0.0, 0.8333, 0.2371], ["C", 0.0, 0.3333, 0.2371], ["H", 0.1667, 0.6667, 0.2608], ["H", 0.3333, 0.0, 0.2608], ["H", 0.1667, 0.1667, 0.2608], ["H", 0.3333, 0.5, 0.2608], ["H", 0.5, 0.8333, 0.2608], ["H", 0.5, 0.3333, 0.2608], ["H", 0.6667, 0.6667, 0.2608], ["H", 0.8333, 0.0, 0.2608], ["H", 0.6667, 0.1667, 0.2608], ["H", 0.8333, 0.5, 0.2608], ["H", 0.0, 0.8333, 0.2608], ["H", 0.0, 0.3333, 0.2608], ["Al", 0.3084, 0.5053, 0.9442], ["Al", 0.4599, 0.2398, 0.8096], ["O", 0.9015, 0.723, 0.7507], ["O", 0.5878, 0.1779, 0.806], ["Al", 0.8241, 0.8546, 0.9438], ["Al", 0.1872, 0.5271, 0.6622], ["O", 0.1745, 0.134, 0.9151], ["N", 0.6968, 0.3752, 0.7538], ["O", 0.617, 0.552, 0.909], ["Al", 0.3169, 0.3567, 0.6704], ["O", 0.6441, 0.692, 0.8524], ["Al", 0.6411, 0.5061, 0.9439], ["O", 0.5295, 0.3585, 0.6926], ["O", 0.9186, 0.7473, 0.8234], ["N", 0.7829, 0.0462, 0.846], ["O", 0.5749, 0.0267, 0.7521], ["O", 0.0538, 0.8717, 0.9148], ["N", 0.3532, 0.6819, 0.9618], ["Al", 0.8611, 0.5397, 0.7357], ["O", 0.8354, 0.1799, 0.9657], ["Al", 0.8147, 0.841, 0.8374], ["O", 0.8414, 0.1702, 0.6434], ["O", 0.2802, 0.3533, 0.8512], ["O", 0.0865, 0.1711, 0.805], ["O", 0.6192, 0.6873, 0.6913], ["O", 0.3365, 0.7, 0.7468], ["O", 0.1988, 0.488, 0.9136], ["O", 0.8677, 0.0026, 0.6906], ["O", 0.0184, 0.5118, 0.643], ["Al", 0.1767, 0.1693, 0.8398], ["O", 0.1831, 0.3629, 0.6438], ["O", 0.3731, 0.6741, 0.8454], ["N", 0.1641, 0.8247, 0.6461], ["O", 0.1989, 0.1756, 0.6873], ["N", 0.1904, 0.8006, 0.8573], ["Al", 0.0096, 0.0051, 0.8951], ["N", 0.6577, 0.3445, 0.9588], ["N", 0.3941, 0.5564, 0.7991], ["O", 0.0178, 0.6225, 0.9119], ["N", 0.8059, 0.8778, 0.9025], ["Al", 0.0704, 0.1931, 0.9368], ["O", 0.5317, 0.8836, 0.8028], ["Ta", 0.5145, 0.1681, 0.676], ["Al", 0.1685, 0.0097, 0.9435], ["O", 0.6707, 0.845, 0.9626], ["O", 0.0708, 0.0481, 0.7421], ["Al", 0.0526, 0.8746, 0.7309], ["O", 0.0183, 0.8644, 0.6921], ["O", 0.3166, 0.1389, 0.9641], ["Ta", 0.4823, 0.6743, 0.7207], ["O", 0.0268, 0.0099, 0.856], ["Al", 0.9968, 0.6521, 0.6685], ["Al", 0.9081, 0.8056, 0.7862], ["Al", 0.0394, 0.4768, 0.9238], ["N", 0.0222, 0.5337, 0.7466], ["O", 0.6522, 0.3357, 0.6454], ["Al", 0.0405, 0.1311, 0.709], ["N", 0.2158, 0.8669, 0.7408], ["N", 0.4967, 0.494, 0.6466], ["O", 0.4635, 0.1487, 0.7247], ["N", 0.8195, 0.6756, 0.9592], ["Al", 0.3684, 0.7136, 0.8068], ["O", 0.4843, 0.4997, 0.9625], ["O", 0.2101, 0.7316, 0.799], ["Al", 0.6685, 0.9271, 0.7748], ["Ta", 0.5154, 0.3342, 0.7384], ["N", 0.8351, 0.6714, 0.6481], ["Al", 0.8292, 0.1474, 0.6812], ["Ta", 0.4028, 0.9364, 0.7252], ["N", 0.9963, 0.0092, 0.9604], ["O", 0.4957, 0.0055, 0.6428], ["O", 0.1037, 0.9206, 0.7896], ["O", 0.6482, 0.0524, 0.9123], ["N", 0.307, 0.5046, 0.6939], ["Al", 0.9906, 0.6863, 0.9461], ["Al", 0.133, 0.7886, 0.8948], ["O", 0.3388, 0.161, 0.6443], ["Al", 0.6772, 0.1994, 0.7708], ["Al", 0.3455, 0.4252, 0.7704], ["Al", 0.5135, 0.6704, 0.6585], ["O", 0.5346, 0.4149, 0.8244], ["N", 0.1658, 0.3422, 0.9623], ["Al", 0.6404, 0.7084, 0.8924], ["O", 0.4845, 0.5048, 0.7412], ["N", 0.3515, 0.6836, 0.6439], ["Al", 0.8564, 0.8551, 0.6671], ["O", 0.1451, 0.8383, 0.9641], ["N", 0.9839, 0.274, 0.705], ["Ta", 0.4625, 0.8439, 0.934], ["O", 0.6657, 0.1481, 0.69], ["O", 0.5264, 0.018, 0.9637], ["N", 0.3694, 0.2579, 0.7722], ["N", 0.8096, 0.8966, 0.797], ["Al", 0.1205, 0.818, 0.8218], ["O", 0.7888, 0.1303, 0.7855], ["O", 0.6789, 0.8273, 0.6433], ["Al", 0.7828, 0.0397, 0.8885], ["Al", 0.1716, 0.1047, 0.7784], ["Ta", 0.1183, 0.4537, 0.7223], ["Al", 0.6209, 0.0435, 0.8269], ["Al", 0.8948, 0.0898, 0.8108], ["O", 0.502, 0.9995, 0.8564], ["Al", 0.6769, 0.5066, 0.6679], ["O", 0.4488, 0.82, 0.6964], ["O", 0.2956, 0.1179, 0.8254], ["O", 0.6284, 0.8086, 0.7451], ["Ta", 0.4462, 0.519, 0.837], ["Ta", 0.7157, 0.2114, 0.9402], ["O", 0.8312, 0.5459, 0.6963], ["Al", 0.1759, 0.9985, 0.6668], ["O", 0.0047, 0.5295, 0.9625], ["O", 0.1866, 0.3757, 0.7518], ["N", 0.4989, 0.7575, 0.9008], ["O", 0.861, 0.3376, 0.916], ["Al", 0.3419, 0.8414, 0.6619], ["N", 0.3163, 0.8549, 0.9121], ["O", 0.1285, 0.6121, 0.6898], ["N", 0.3409, 0.9868, 0.6864], ["Al", 0.1752, 0.6998, 0.7603], ["O", 0.9564, 0.1508, 0.905], ["O", 0.0119, 0.9869, 0.6435], ["Ta", 0.3773, 0.8208, 0.8716]]}, "structure_after_r2scan": {"lattice_angstrom": [[9.228, 5.328, 0.0], [-9.228, 5.328, 0.0], [0.0, 0.0, 45.144]], "sites_fractional": [["Si", 0.0029, 0.4988, 0.6064], ["Si", 0.164, 0.8262, 0.6076], ["Si", 0.0037, 0.9957, 0.6071], ["Si", 0.1692, 0.3353, 0.6068], ["Si", 0.3378, 0.6679, 0.6057], ["Si", 0.3367, 0.1632, 0.607], ["Si", 0.4992, 0.4936, 0.6079], ["Si", 0.6718, 0.832, 0.6066], ["Si", 0.5027, 0.0006, 0.6058], ["Si", 0.6669, 0.3314, 0.6077], ["Si", 0.834, 0.6656, 0.6092], ["Si", 0.8367, 0.1649, 0.6081], ["C", 0.1688, 0.6643, 0.5923], ["C", 0.3328, 0.9964, 0.593], ["C", 0.1694, 0.1664, 0.5945], ["C", 0.3359, 0.4991, 0.5927], ["C", 0.5056, 0.835, 0.5929], ["C", 0.5011, 0.3298, 0.5932], ["C", 0.6668, 0.6627, 0.5936], ["C", 0.8375, 0.9989, 0.5938], ["C", 0.6702, 0.1672, 0.5938], ["C", 0.834, 0.4985, 0.5945], ["C", 0.9998, 0.8294, 0.593], ["C", 0.0013, 0.3314, 0.5933], ["Si", 0.167, 0.6664, 0.551], ["Si", 0.3327, 0.9992, 0.5513], ["Si", 0.1671, 0.1666, 0.5517], ["Si", 0.3339, 0.4999, 0.5512], ["Si", 0.5011, 0.8336, 0.5511], ["Si", 0.5001, 0.3327, 0.5514], ["Si", 0.6667, 0.6657, 0.5517], ["Si", 0.834, 0.9996, 0.5516], ["Si", 0.6674, 0.1672, 0.5516], ["Si", 0.8332, 0.5, 0.5519], ["Si", 0.9994, 0.832, 0.5515], ["Si", 0.0003, 0.333, 0.5514], ["C", 0.1667, 0.5, 0.5374], ["C", 0.3333, 0.8333, 0.5374], ["C", 0.1667, 1.0, 0.5374], ["C", 0.3333, 0.3333, 0.5374], ["C", 0.5, 0.6667, 0.5374], ["C", 0.5, 0.1667, 0.5374], ["C", 0.6667, 0.5, 0.5374], ["C", 0.8333, 0.8333, 0.5374], ["C", 0.6667, 1.0, 0.5374], ["C", 0.8333, 0.3333, 0.5374], ["C", 0.0, 0.6667, 0.5374], ["C", 0.0, 0.1667, 0.5374], ["Si", 0.1667, 0.5, 0.4955], ["Si", 0.3333, 0.8333, 0.4955], ["Si", 0.1667, 1.0, 0.4955], ["Si", 0.3333, 0.3333, 0.4955], ["Si", 0.5, 0.6667, 0.4955], ["Si", 0.5, 0.1667, 0.4955], ["Si", 0.6667, 0.5, 0.4955], ["Si", 0.8333, 0.8333, 0.4955], ["Si", 0.6667, 1.0, 0.4955], ["Si", 0.8333, 0.3333, 0.4955], ["Si", 0.0, 0.6667, 0.4955], ["Si", 0.0, 0.1667, 0.4955], ["C", 0.1667, 0.6667, 0.4815], ["C", 0.3333, 0.0, 0.4815], ["C", 0.1667, 0.1667, 0.4815], ["C", 0.3333, 0.5, 0.4815], ["C", 0.5, 0.8333, 0.4815], ["C", 0.5, 0.3333, 0.4815], ["C", 0.6667, 0.6667, 0.4815], ["C", 0.8333, 0.0, 0.4815], ["C", 0.6667, 0.1667, 0.4815], ["C", 0.8333, 0.5, 0.4815], ["C", 0.0, 0.8333, 0.4815], ["C", 0.0, 0.3333, 0.4815], ["Si", 0.1667, 0.6667, 0.4397], ["Si", 0.3333, 0.0, 0.4397], ["Si", 0.1667, 0.1667, 0.4397], ["Si", 0.3333, 0.5, 0.4397], ["Si", 0.5, 0.8333, 0.4397], ["Si", 0.5, 0.3333, 0.4397], ["Si", 0.6667, 0.6667, 0.4397], ["Si", 0.8333, 0.0, 0.4397], ["Si", 0.6667, 0.1667, 0.4397], ["Si", 0.8333, 0.5, 0.4397], ["Si", 0.0, 0.8333, 0.4397], ["Si", 0.0, 0.3333, 0.4397], ["C", 1.0, 0.5, 0.4259], ["C", 0.1667, 0.8333, 0.4259], ["C", 0.0, 0.0, 0.4259], ["C", 0.1667, 0.3333, 0.4259], ["C", 0.3333, 0.6667, 0.4259], ["C", 0.3333, 0.1667, 0.4259], ["C", 0.5, 0.5, 0.4259], ["C", 0.6667, 0.8333, 0.4259], ["C", 0.5, 1.0, 0.4259], ["C", 0.6667, 0.3333, 0.4259], ["C", 0.8333, 0.6667, 0.4259], ["C", 0.8333, 0.1667, 0.4259], ["Si", 1.0, 0.5, 0.3839], ["Si", 0.1667, 0.8333, 0.3839], ["Si", 0.0, 0.0, 0.3839], ["Si", 0.1667, 0.3333, 0.3839], ["Si", 0.3333, 0.6667, 0.3839], ["Si", 0.3333, 0.1667, 0.3839], ["Si", 0.5, 0.5, 0.3839], ["Si", 0.6667, 0.8333, 0.3839], ["Si", 0.5, 1.0, 0.3839], ["Si", 0.6667, 0.3333, 0.3839], ["Si", 0.8333, 0.6667, 0.3839], ["Si", 0.8333, 0.1667, 0.3839], ["C", 0.1667, 0.6667, 0.37], ["C", 0.3333, 0.0, 0.37], ["C", 0.1667, 0.1667, 0.37], ["C", 0.3333, 0.5, 0.37], ["C", 0.5, 0.8333, 0.37], ["C", 0.5, 0.3333, 0.37], ["C", 0.6667, 0.6667, 0.37], ["C", 0.8333, 0.0, 0.37], ["C", 0.6667, 0.1667, 0.37], ["C", 0.8333, 0.5, 0.37], ["C", 0.0, 0.8333, 0.37], ["C", 0.0, 0.3333, 0.37], ["H", 0.1667, 0.6667, 0.3463], ["H", 0.3333, 0.0, 0.3463], ["H", 0.1667, 0.1667, 0.3463], ["H", 0.3333, 0.5, 0.3463], ["H", 0.5, 0.8333, 0.3463], ["H", 0.5, 0.3333, 0.3463], ["H", 0.6667, 0.6667, 0.3463], ["H", 0.8333, 0.0, 0.3463], ["H", 0.6667, 0.1667, 0.3463], ["H", 0.8333, 0.5, 0.3463], ["H", 0.0, 0.8333, 0.3463], ["H", 0.0, 0.3333, 0.3463], ["Si", 0.9996, 0.5032, 0.9997], ["Si", 0.1632, 0.8343, 0.0012], ["Si", 0.9984, 0.0038, 0.999], ["Si", 0.1637, 0.3323, 0.9991], ["Si", 0.335, 0.6705, 0.9996], ["Si", 0.3286, 0.1626, 0.9993], ["Si", 0.4915, 0.4989, 0.9999], ["Si", 0.6638, 0.8359, 0.9998], ["Si", 0.5015, 0.0029, 0.0004], ["Si", 0.6621, 0.3357, 0.9982], ["Si", 0.8276, 0.6686, 0.9992], ["Si", 0.8324, 0.169, 0.0024], ["C", 0.166, 0.6684, 0.0136], ["C", 0.3327, 0.9988, 0.0139], ["C", 0.1648, 0.1669, 0.0139], ["C", 0.3293, 0.5008, 0.0139], ["C", 0.5, 0.8366, 0.0141], ["C", 0.4957, 0.3331, 0.0128], ["C", 0.6613, 0.6666, 0.0132], ["C", 0.8314, 0.0011, 0.014], ["C", 0.6652, 0.171, 0.014], ["C", 0.8308, 0.502, 0.0127], ["C", 0.9957, 0.8345, 0.0138], ["C", 0.999, 0.3365, 0.0139], ["Si", 0.1667, 0.6668, 0.0556], ["Si", 0.3332, 0.9995, 0.0557], ["Si", 0.1662, 0.1665, 0.0554], ["Si", 0.3326, 0.4998, 0.0556], ["Si", 0.5, 0.8338, 0.0558], ["Si", 0.4991, 0.3331, 0.0552], ["Si", 0.6657, 0.6665, 0.0554], ["Si", 0.8332, 0.9999, 0.0558], ["Si", 0.6661, 0.1678, 0.0558], ["Si", 0.8327, 0.5002, 0.0552], ["Si", 0.9989, 0.8335, 0.0556], ["Si", 0.0003, 0.3343, 0.0557], ["C", 0.1667, 0.5, 0.0696], ["C", 0.3333, 0.8333, 0.0696], ["C", 0.1667, 1.0, 0.0696], ["C", 0.3333, 0.3333, 0.0696], ["C", 0.5, 0.6667, 0.0696], ["C", 0.5, 0.1667, 0.0696], ["C", 0.6667, 0.5, 0.0696], ["C", 0.8333, 0.8333, 0.0696], ["C", 0.6667, 1.0, 0.0696], ["C", 0.8333, 0.3333, 0.0696], ["C", 0.0, 0.6667, 0.0696], ["C", 0.0, 0.1667, 0.0696], ["Si", 0.1667, 0.5, 0.1115], ["Si", 0.3333, 0.8333, 0.1115], ["Si", 0.1667, 1.0, 0.1115], ["Si", 0.3333, 0.3333, 0.1115], ["Si", 0.5, 0.6667, 0.1115], ["Si", 0.5, 0.1667, 0.1115], ["Si", 0.6667, 0.5, 0.1115], ["Si", 0.8333, 0.8333, 0.1115], ["Si", 0.6667, 1.0, 0.1115], ["Si", 0.8333, 0.3333, 0.1115], ["Si", 0.0, 0.6667, 0.1115], ["Si", 0.0, 0.1667, 0.1115], ["C", 0.1667, 0.6667, 0.1255], ["C", 0.3333, 0.0, 0.1255], ["C", 0.1667, 0.1667, 0.1255], ["C", 0.3333, 0.5, 0.1255], ["C", 0.5, 0.8333, 0.1255], ["C", 0.5, 0.3333, 0.1255], ["C", 0.6667, 0.6667, 0.1255], ["C", 0.8333, 0.0, 0.1255], ["C", 0.6667, 0.1667, 0.1255], ["C", 0.8333, 0.5, 0.1255], ["C", 0.0, 0.8333, 0.1255], ["C", 0.0, 0.3333, 0.1255], ["Si", 0.1667, 0.6667, 0.1673], ["Si", 0.3333, 0.0, 0.1673], ["Si", 0.1667, 0.1667, 0.1673], ["Si", 0.3333, 0.5, 0.1673], ["Si", 0.5, 0.8333, 0.1673], ["Si", 0.5, 0.3333, 0.1673], ["Si", 0.6667, 0.6667, 0.1673], ["Si", 0.8333, 0.0, 0.1673], ["Si", 0.6667, 0.1667, 0.1673], ["Si", 0.8333, 0.5, 0.1673], ["Si", 0.0, 0.8333, 0.1673], ["Si", 0.0, 0.3333, 0.1673], ["C", 1.0, 0.5, 0.1811], ["C", 0.1667, 0.8333, 0.1811], ["C", 0.0, 0.0, 0.1811], ["C", 0.1667, 0.3333, 0.1811], ["C", 0.3333, 0.6667, 0.1811], ["C", 0.3333, 0.1667, 0.1811], ["C", 0.5, 0.5, 0.1811], ["C", 0.6667, 0.8333, 0.1811], ["C", 0.5, 1.0, 0.1811], ["C", 0.6667, 0.3333, 0.1811], ["C", 0.8333, 0.6667, 0.1811], ["C", 0.8333, 0.1667, 0.1811], ["Si", 1.0, 0.5, 0.2231], ["Si", 0.1667, 0.8333, 0.2231], ["Si", 0.0, 0.0, 0.2231], ["Si", 0.1667, 0.3333, 0.2231], ["Si", 0.3333, 0.6667, 0.2231], ["Si", 0.3333, 0.1667, 0.2231], ["Si", 0.5, 0.5, 0.2231], ["Si", 0.6667, 0.8333, 0.2231], ["Si", 0.5, 1.0, 0.2231], ["Si", 0.6667, 0.3333, 0.2231], ["Si", 0.8333, 0.6667, 0.2231], ["Si", 0.8333, 0.1667, 0.2231], ["C", 0.1667, 0.6667, 0.2371], ["C", 0.3333, 0.0, 0.2371], ["C", 0.1667, 0.1667, 0.2371], ["C", 0.3333, 0.5, 0.2371], ["C", 0.5, 0.8333, 0.2371], ["C", 0.5, 0.3333, 0.2371], ["C", 0.6667, 0.6667, 0.2371], ["C", 0.8333, 0.0, 0.2371], ["C", 0.6667, 0.1667, 0.2371], ["C", 0.8333, 0.5, 0.2371], ["C", 0.0, 0.8333, 0.2371], ["C", 0.0, 0.3333, 0.2371], ["H", 0.1667, 0.6667, 0.2608], ["H", 0.3333, 0.0, 0.2608], ["H", 0.1667, 0.1667, 0.2608], ["H", 0.3333, 0.5, 0.2608], ["H", 0.5, 0.8333, 0.2608], ["H", 0.5, 0.3333, 0.2608], ["H", 0.6667, 0.6667, 0.2608], ["H", 0.8333, 0.0, 0.2608], ["H", 0.6667, 0.1667, 0.2608], ["H", 0.8333, 0.5, 0.2608], ["H", 0.0, 0.8333, 0.2608], ["H", 0.0, 0.3333, 0.2608], ["Al", 0.3082, 0.5017, 0.9442], ["Al", 0.4611, 0.2186, 0.8096], ["O", 0.9049, 0.7044, 0.7506], ["O", 0.5902, 0.1579, 0.8062], ["Al", 0.8218, 0.8482, 0.9444], ["Al", 0.1855, 0.5191, 0.6625], ["O", 0.174, 0.1218, 0.9147], ["N", 0.6986, 0.3528, 0.7533], ["O", 0.6168, 0.5401, 0.9089], ["Al", 0.3139, 0.3453, 0.6695], ["O", 0.6527, 0.6742, 0.8532], ["Al", 0.6399, 0.4982, 0.9443], ["O", 0.5383, 0.3556, 0.6928], ["O", 0.9246, 0.715, 0.8225], ["N", 0.7856, 0.0518, 0.8463], ["O", 0.5579, 0.0168, 0.7516], ["O", 0.0533, 0.8604, 0.915], ["N", 0.3538, 0.677, 0.962], ["Al", 0.8633, 0.5198, 0.7353], ["O", 0.8325, 0.1743, 0.9657], ["Al", 0.8297, 0.806, 0.8383], ["O", 0.8415, 0.1634, 0.6435], ["O", 0.2817, 0.3272, 0.8517], ["O", 0.0855, 0.1466, 0.8057], ["O", 0.6198, 0.6742, 0.6914], ["O", 0.3257, 0.6507, 0.7479], ["O", 0.2003, 0.488, 0.9134], ["O", 0.8669, 0.9909, 0.6909], ["O", 0.0181, 0.5073, 0.6429], ["Al", 0.1759, 0.1432, 0.84], ["O", 0.181, 0.3568, 0.6437], ["O", 0.3765, 0.6503, 0.8461], ["N", 0.1617, 0.8172, 0.6456], ["O", 0.1969, 0.1641, 0.6872], ["N", 0.186, 0.7741, 0.8578], ["Al", 0.0064, 0.9912, 0.8957], ["N", 0.6576, 0.3386, 0.959], ["N", 0.3945, 0.5298, 0.8003], ["O", 0.0143, 0.6125, 0.9122], ["N", 0.8048, 0.8688, 0.903], ["Al", 0.0729, 0.1852, 0.9365], ["O", 0.5343, 0.8609, 0.8035], ["Ta", 0.5164, 0.1647, 0.6755], ["Al", 0.1683, 0.0013, 0.9438], ["O", 0.6709, 0.8425, 0.963], ["O", 0.0722, 0.0279, 0.7422], ["Al", 0.0552, 0.8554, 0.7303], ["O", 0.0194, 0.852, 0.6917], ["O", 0.3149, 0.1337, 0.9641], ["Ta", 0.4819, 0.6591, 0.7216], ["O", 0.0193, 0.9806, 0.8561], ["Al", 0.996, 0.644, 0.6686], ["Al", 0.9148, 0.7842, 0.7862], ["Al", 0.0377, 0.4688, 0.9248], ["N", 0.0223, 0.5119, 0.7473], ["O", 0.6517, 0.3304, 0.6451], ["Al", 0.0407, 0.1176, 0.7098], ["N", 0.2161, 0.8419, 0.74], ["N", 0.4945, 0.4865, 0.6465], ["O", 0.4547, 0.1415, 0.7216], ["N", 0.818, 0.6704, 0.9595], ["Al", 0.3718, 0.6892, 0.8074], ["O", 0.4841, 0.496, 0.9625], ["O", 0.2154, 0.7092, 0.799], ["Al", 0.6775, 0.8956, 0.7784], ["Ta", 0.5203, 0.3233, 0.7388], ["N", 0.8337, 0.665, 0.6482], ["Al", 0.8292, 0.1362, 0.6812], ["Ta", 0.4023, 0.9311, 0.7235], ["N", 0.9966, 0.0034, 0.9603], ["O", 0.4949, 0.0002, 0.6425], ["O", 0.1086, 0.9001, 0.7899], ["O", 0.6491, 0.043, 0.9122], ["N", 0.3094, 0.4934, 0.6937], ["Al", 0.9894, 0.6814, 0.9459], ["Al", 0.1329, 0.7768, 0.895], ["O", 0.3388, 0.1575, 0.6443], ["Al", 0.6784, 0.1765, 0.771], ["Al", 0.3438, 0.4042, 0.7702], ["Al", 0.5112, 0.6621, 0.6592], ["O", 0.5376, 0.3935, 0.8248], ["N", 0.1641, 0.3369, 0.9617], ["Al", 0.6416, 0.6981, 0.8929], ["O", 0.4873, 0.4914, 0.7421], ["N", 0.3501, 0.6774, 0.6442], ["Al", 0.8552, 0.8452, 0.667], ["O", 0.1441, 0.8323, 0.9643], ["N", 0.9846, 0.2608, 0.7049], ["Ta", 0.464, 0.8367, 0.9342], ["O", 0.6645, 0.1397, 0.6895], ["O", 0.5264, 0.0126, 0.9637], ["N", 0.3725, 0.2382, 0.7723], ["N", 0.8163, 0.8722, 0.8], ["Al", 0.1254, 0.791, 0.8213], ["O", 0.7868, 0.0976, 0.7837], ["O", 0.6761, 0.8198, 0.6436], ["Al", 0.7849, 0.0348, 0.888], ["Al", 0.1725, 0.0838, 0.7785], ["Ta", 0.1212, 0.4369, 0.7229], ["Al", 0.618, 0.0251, 0.8279], ["Al", 0.8935, 0.0699, 0.8127], ["O", 0.4919, 0.9699, 0.856], ["Al", 0.6762, 0.5025, 0.6682], ["O", 0.4501, 0.8072, 0.6983], ["O", 0.2977, 0.0961, 0.8258], ["O", 0.6272, 0.7938, 0.7465], ["Ta", 0.448, 0.4942, 0.8382], ["Ta", 0.711, 0.2022, 0.9403], ["O", 0.8344, 0.5369, 0.6962], ["Al", 0.1746, 0.9901, 0.6665], ["O", 0.0044, 0.5253, 0.9628], ["O", 0.1848, 0.3443, 0.7507], ["N", 0.4973, 0.7426, 0.9017], ["O", 0.8605, 0.3274, 0.9167], ["Al", 0.3401, 0.8361, 0.6605], ["N", 0.3171, 0.8443, 0.9119], ["O", 0.1247, 0.597, 0.6904], ["N", 0.3396, 0.9766, 0.6852], ["Al", 0.1791, 0.6777, 0.7603], ["O", 0.9591, 0.1412, 0.9045], ["O", 0.0103, 0.9794, 0.6436], ["Ta", 0.3715, 0.7933, 0.8722]]}, "definitions": "The barrier for holes is the channel's valence edge less the insulator's, and that for electrons is the insulator's conduction edge less the channel's. By our own rule, the glass's valence edge passes over one filled level for every 20 anions, which in oxides usually puts it 0.2 to 0.7 eV under the highest, and with nitrogen can put it further. Its conduction edge passes over up to as many empty levels that are spread over fewer than ten atoms.", "run_times": ["r²SCAN and HSE06 on the channel's crystal (8 atoms): 8 s on 16 vCPUs (Intel Xeon).", "melt, quench and vibrations of the glass with PET-MAD, 6 runs (124 atoms): 1,447 to 2,969 s each on 4 vCPUs (AMD EPYC, Intel Xeon).", "r²SCAN relaxation of the glass in the DFT code, 6 runs (124 atoms): 141 to 266 s each on 16 vCPUs (AMD EPYC, Intel Xeon).", "levels of the glass in the DFT code, once with HSE06 and twice with dielectric-dependent PBE0, 6 runs (124 atoms): 169 to 271 s each on 16 vCPUs (AMD EPYC).", "melt and quench of the insulator on the channel with PET-MAD, 10 runs (290 atoms): 763 to 2,553 s each on 16 vCPUs (AMD EPYC, Intel Xeon).", "r²SCAN relaxation of the stack in the DFT code, 10 runs (386 atoms): 167 to 504 s each on 16 vCPUs (AMD EPYC, Intel Xeon)."]}